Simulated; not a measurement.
{"material": "amorphous SiO₂/largely crystalline HfO₂ with an oxide layer of 75% Zr and 25% Ce", "family": "dipole layers between amorphous silica and largely crystalline hafnia", "design": {"dopant": "Ce", "codopant": "Zr", "share": 75}, "added_cations_1e14_per_cm2": {"Ce": 1.81, "Zr": 5.44}, "method": "Learned potentials made this structure. NEP89 quenched the two films, and PET-MAD relaxed them, and then, with every mass set to 25 u, melted the middle of the stack at 5000 K, held it at 3200 K for 4.5 ps, cooled it to 1400 K in 9 ps and then to 100 K, and relaxed it. r²SCAN at 500 eV (PAW, Γ point, dipole correction) then relaxed it for up to 12 steps, towards 0.12 eV/Å. Atoms tagged 0 stayed where the potentials put them, and those tagged 2 moved as one body. The undoped stacks' and crystalline oxides' values were calculated beforehand in the DFT code, with the same PAW files. A threshold shift is the vacuum step of a blank, which is the same stack with a layer of HfO₂, less this stack's.", "check_against_measurements": "This method missed its check: for six elements, differences between mean shifts were 0.32 V off, where 0.25 was allowed and predicting no change gives 0.44. That supports a large change's direction, and not its size. The other quantities are unchecked. No measured shift was compared for Ce. No measured shift was compared for Zr.", "limits": "There is no silicon channel, gate metal or fixed charge, and the layer was put at the interface by hand. The potentials have no explicit long-range electrostatics. PET-MAD's energies favour large dipoles more than r²SCAN's do, so it probably exaggerates differences between layers. The slab's free faces can set its gap. The melt's height is fixed by an assumed volume for each oxide, which the added thickness mostly repeats.", "note": "This is one small glass. Its step scatters from glass to glass by 0.6 to 1.2 V, depending on the layer, so only the mean of many is a prediction. A state's shares are as the DFT code divides it among the atoms, and another division would give other shares.", "zero_of_the_shifts": "The blank only adds HfO₂ to HfO₂, which should shift nothing, yet its vacuum step lies 0.26 ± 0.05 V from that of the stack with no layer, for an unknown cause. So the zero of these shifts is unsure by about that much, and those from the blank were mostly more negative than the measured ones.", "threshold_shift_of_all_cells_V": {"mean": -0.289, "standard_error": 0.06, "cells": 124, "mean_from_the_stack_with_no_layer": -0.02}, "r2SCAN": {"vacuum_step_hafnia_less_silica_eV": -1.657, "slab_gap_eV": 1.592, "highest_filled_state_shares": {"Si": 0.0, "O": 0.95, "Hf": 0.03, "Ce": 0.01, "Zr": 0.02}, "lowest_empty_state_shares": {"Si": 0.0, "O": 0.04, "Hf": 0.0, "Ce": 0.96, "Zr": 0.0}, "threshold_shift_V": 0.117, "largest_force_left_eV_per_angstrom": 0.07, "dopants": {"Ce": {"effective_coordination_number": 5.99, "oxygen_bond_angstrom": 2.301, "share_of_its_oxygens_on_Si": 0.21, "share_of_its_oxygens_on_Hf": 0.71}, "Zr": {"effective_coordination_number": 4.83, "oxygen_bond_angstrom": 2.042, "share_of_its_oxygens_on_Si": 0.42, "share_of_its_oxygens_on_Hf": 0.42}}, "Si_O_Si_bridges": 41, "oxygens_on_one_Si": 14, "O_O_bonds": 0}, "structure_from_the_learned_potentials": {"cell_angstrom": [10.5, 10.5, 30.0], "elements": "Si O Si O O O O Si Si Si O Si Si O O O O O Si O O O Si Si O O Si O O Si Si O Si O O O O O Si O O Si O O O O O Si Si O O O O Si Si O O O O O O Si Si O O O O Si O Si O O O Hf Hf O Hf Hf O Hf Hf O O O O O O O O O Hf Hf Hf O O O O O O O Hf Hf Hf Hf O O O O Hf O O O Hf O O Hf O O O O O Hf O O O O O Hf O O O O Hf O Hf Hf Hf Hf O O O O O Hf O Ce O O Zr Zr Zr Zr O Ce O O Zr O O O O O O O Zr O O O", "tags": "111110010000110110011101010101100001001110000101001011000001110010111011222111211211211111222111121211121212111112122212112122121112111112111221111111111111111111111111", "positions_angstrom": [[6.204, 5.979, 9.888], [9.18, 4.666, 13.665], [1.507, 4.372, 10.943], [3.558, 1.8, 12.425], [7.128, 0.164, 10.045], [4.228, 0.771, 6.318], [3.615, 0.023, 8.673], [0.676, 6.972, 10.236], [8.544, 1.323, 6.434], [1.654, 8.799, 6.939], [7.317, 7.693, 6.416], [6.32, 3.353, 6.471], [9.394, 6.032, 16.869], [7.094, 2.784, 10.44], [10.498, 6.438, 8.86], [8.799, 9.656, 12.353], [10.498, 8.239, 10.948], [3.289, 8.769, 6.77], [4.272, 9.977, 7.288], [6.342, 1.074, 12.338], [1.04, 1.625, 14.513], [9.223, 6.936, 18.222], [1.027, 1.058, 6.15], [5.788, 3.01, 9.485], [3.034, 5.487, 8.335], [4.493, 2.232, 10.021], [7.544, 6.204, 7.058], [2.256, 7.299, 10.041], [8.376, 9.32, 8.299], [3.637, 1.195, 10.949], [7.237, 2.42, 12.012], [3.107, 3.1, 7.445], [0.102, 6.146, 7.28], [7.594, 2.522, 5.886], [7.888, 10.376, 6.019], [8.778, 2.152, 12.385], [9.104, 5.886, 6.751], [1.35, 9.315, 8.48], [0.751, 0.062, 14.225], [9.821, 0.143, 10.22], [0.526, 5.668, 11.185], [2.081, 4.222, 7.98], [1.308, 1.248, 7.755], [0.946, 4.78, 6.972], [2.177, 1.953, 5.372], [1.069, 3.362, 12.105], [8.712, 1.345, 8.079], [6.104, 10.324, 11.262], [7.343, 9.203, 7.019], [6.665, 4.953, 6.478], [6.186, 5.851, 14.71], [1.139, 9.95, 5.892], [4.529, 10.325, 10.998], [3.376, 6.14, 9.806], [8.544, 0.18, 9.203], [5.803, 9.532, 7.41], [6.145, 2.661, 7.949], [0.892, 7.412, 6.63], [7.179, 6.339, 8.637], [6.411, 8.916, 11.973], [1.373, 3.776, 9.405], [7.599, 8.894, 13.077], [2.012, 0.276, 8.867], [4.918, 3.121, 5.634], [3.04, 4.993, 10.951], [10.025, 1.533, 5.79], [2.12, 0.89, 10.361], [10.16, 9.697, 11.525], [5.493, 4.571, 9.528], [3.613, 2.255, 6.144], [4.825, 6.874, 9.924], [0.773, 10.207, 12.624], [2.058, 9.75, 22.779], [9.064, 8.079, 23.91], [0.325, 5.642, 22.301], [0.499, 8.738, 20.188], [9.061, 2.674, 21.675], [9.031, 3.177, 17.18], [9.073, 4.653, 22.807], [3.796, 4.245, 19.01], [5.302, 7.694, 19.886], [7.315, 6.834, 24.038], [3.584, 2.721, 17.61], [7.108, 1.166, 21.418], [5.562, 1.687, 23.484], [3.501, 8.794, 20.453], [8.49, 9.382, 16.825], [3.846, 7.691, 18.334], [2.096, 3.246, 19.692], [5.731, 4.066, 19.697], [3.805, 0.351, 23.317], [7.306, 0.351, 23.328], [5.561, 8.087, 23.903], [3.82, 1.234, 21.43], [0.308, 6.17, 20.288], [2.009, 0.648, 19.333], [5.883, 9.566, 19.827], [3.816, 9.273, 24.62], [7.348, 6.411, 20.36], [9.065, 1.683, 23.5], [0.083, 0.177, 19.643], [2.142, 7.428, 19.632], [3.904, 0.092, 19.679], [3.825, 5.646, 22.3], [3.878, 6.129, 20.332], [2.064, 1.687, 23.482], [8.639, 9.524, 19.649], [2.053, 7.18, 22.103], [7.918, 0.579, 15.699], [3.832, 3.728, 21.303], [9.058, 1.585, 19.895], [3.97, 4.025, 14.564], [2.055, 2.778, 21.716], [5.575, 4.66, 22.797], [9.563, 7.135, 15.736], [0.304, 0.349, 23.327], [5.555, 7.179, 22.097], [3.814, 6.832, 24.04], [8.789, 4.231, 19.02], [0.31, 9.269, 24.628], [6.262, 10.173, 16.862], [7.29, 0.562, 19.395], [7.304, 9.272, 24.628], [7.689, 1.699, 17.604], [2.074, 4.657, 22.798], [0.315, 6.828, 24.047], [7.385, 3.677, 21.461], [7.33, 5.643, 22.299], [0.24, 3.75, 21.194], [7.128, 9.712, 14.4], [0.142, 0.095, 17.615], [5.563, 9.752, 22.768], [5.163, 1.311, 16.935], [6.422, 7.164, 18.211], [0.558, 4.4, 19.073], [6.97, 5.226, 18.649], [5.605, 2.82, 21.711], [2.06, 8.082, 23.908], [4.924, 7.894, 15.729], [1.644, 9.637, 15.314], [0.448, 1.205, 21.497], [9.067, 7.176, 22.102], [9.058, 9.746, 22.782], [9.231, 7.672, 20.076], [6.294, 1.857, 15.297], [1.957, 1.418, 16.969], [3.668, 10.397, 17.56], [5.416, 1.429, 19.084], [10.395, 8.892, 16.475], [3.135, 8.376, 16.59], [10.169, 2.998, 13.486], [7.432, 5.497, 13.201], [2.736, 6.653, 15.707], [6.92, 7.984, 16.105], [2.173, 5.521, 18.604], [5.052, 4.989, 17.458], [4.718, 2.359, 13.941], [6.482, 3.523, 12.94], [9.084, 2.33, 15.37], [8.001, 5.113, 16.745], [0.292, 2.645, 17.92], [7.932, 7.437, 13.599], [1.381, 8.137, 17.739], [9.786, 10.192, 14.854], [4.417, 5.609, 15.632], [10.495, 4.881, 17.016], [3.784, 1.308, 15.415], [6.998, 5.93, 11.278]]}, "structure_after_r2SCAN": {"cell_angstrom": [10.5, 10.5, 30.0], "elements": "Si O Si O O O O Si Si Si O Si Si O O O O O Si O O O Si Si O O Si O O Si Si O Si O O O O O Si O O Si O O O O O Si Si O O O O Si Si O O O O O O Si Si O O O O Si O Si O O O Hf Hf O Hf Hf O Hf Hf O O O O O O O O O Hf Hf Hf O O O O O O O Hf Hf Hf Hf O O O O Hf O O O Hf O O Hf O O O O O Hf O O O O O Hf O O O O Hf O Hf Hf Hf Hf O O O O O Hf O Ce O O Zr Zr Zr Zr O Ce O O Zr O O O O O O O Zr O O O", "tags": "111110010000110110011101010101100001001110000101001011000001110010111011222111211211211111222111121211121212111112122212112122121112111112111221111111111111111111111111", "positions_angstrom": [[6.207, 5.976, 9.885], [9.214, 4.642, 13.661], [1.523, 4.365, 10.934], [3.563, 1.777, 12.412], [7.128, 0.16, 10.036], [4.228, 0.771, 6.318], [3.615, 0.023, 8.673], [0.684, 6.96, 10.232], [8.544, 1.323, 6.434], [1.654, 8.799, 6.939], [7.317, 7.693, 6.416], [6.32, 3.353, 6.471], [9.452, 5.983, 16.786], [7.114, 2.764, 10.42], [10.498, 6.438, 8.86], [8.812, 9.641, 12.324], [10.489, 8.221, 10.933], [3.289, 8.769, 6.77], [4.272, 9.977, 7.288], [6.348, 1.063, 12.322], [1.079, 1.588, 14.487], [9.265, 6.89, 18.137], [1.027, 1.058, 6.15], [5.797, 3.006, 9.482], [3.034, 5.487, 8.335], [4.506, 2.222, 10.019], [7.544, 6.204, 7.058], [2.261, 7.296, 10.043], [8.376, 9.32, 8.299], [3.642, 1.182, 10.933], [7.264, 2.397, 11.986], [3.107, 3.1, 7.445], [0.102, 6.146, 7.28], [7.594, 2.522, 5.886], [7.888, 10.376, 6.019], [8.8, 2.113, 12.366], [9.104, 5.886, 6.751], [1.35, 9.315, 8.48], [0.795, 0.03, 14.173], [9.831, 0.142, 10.202], [0.541, 5.656, 11.18], [2.081, 4.222, 7.98], [1.308, 1.248, 7.755], [0.946, 4.78, 6.972], [2.177, 1.953, 5.372], [1.094, 3.347, 12.093], [8.712, 1.345, 8.079], [6.103, 10.311, 11.244], [7.343, 9.203, 7.019], [6.665, 4.953, 6.478], [6.259, 5.801, 14.716], [1.139, 9.95, 5.892], [4.529, 10.309, 10.991], [3.381, 6.138, 9.803], [8.544, 0.18, 9.203], [5.803, 9.532, 7.41], [6.145, 2.661, 7.949], [0.892, 7.412, 6.63], [7.179, 6.339, 8.637], [6.418, 8.899, 11.946], [1.383, 3.767, 9.404], [7.614, 8.871, 13.036], [2.012, 0.276, 8.867], [4.918, 3.121, 5.634], [3.053, 4.991, 10.948], [10.025, 1.533, 5.79], [2.122, 0.892, 10.357], [10.17, 9.684, 11.492], [5.499, 4.564, 9.547], [3.613, 2.255, 6.144], [4.83, 6.87, 9.919], [0.799, 10.186, 12.576], [2.12, 9.726, 22.698], [9.126, 8.055, 23.828], [0.387, 5.618, 22.22], [0.558, 8.702, 20.112], [9.123, 2.644, 21.586], [9.085, 3.13, 17.131], [9.136, 4.629, 22.725], [3.86, 4.218, 18.946], [5.359, 7.663, 19.806], [7.377, 6.81, 23.956], [3.642, 2.676, 17.545], [7.173, 1.134, 21.335], [5.625, 1.663, 23.402], [3.561, 8.755, 20.381], [8.539, 9.342, 16.757], [3.901, 7.676, 18.251], [2.16, 3.213, 19.614], [5.8, 4.021, 19.627], [3.868, 0.327, 23.235], [7.369, 0.327, 23.246], [5.624, 8.063, 23.821], [3.875, 1.199, 21.345], [0.363, 6.143, 20.205], [2.062, 0.614, 19.26], [5.942, 9.528, 19.765], [3.879, 9.249, 24.538], [7.408, 6.381, 20.274], [9.127, 1.659, 23.418], [0.142, 0.134, 19.58], [2.2, 7.403, 19.547], [3.961, 0.052, 19.612], [3.887, 5.622, 22.218], [3.951, 6.093, 20.248], [2.126, 1.663, 23.4], [8.7, 9.481, 19.576], [2.116, 7.156, 22.021], [7.973, 0.548, 15.643], [3.895, 3.699, 21.236], [9.122, 1.549, 19.806], [4.02, 3.993, 14.507], [2.119, 2.749, 21.638], [5.637, 4.636, 22.715], [9.62, 7.092, 15.656], [0.366, 0.325, 23.245], [5.618, 7.155, 22.016], [3.877, 6.808, 23.959], [8.847, 4.185, 18.967], [0.372, 9.245, 24.546], [6.31, 10.129, 16.811], [7.35, 0.512, 19.319], [7.366, 9.248, 24.547], [7.767, 1.638, 17.537], [2.136, 4.633, 22.717], [0.377, 6.804, 23.965], [7.449, 3.65, 21.402], [7.392, 5.619, 22.218], [0.306, 3.722, 21.122], [7.148, 9.688, 14.362], [0.194, 0.056, 17.548], [5.626, 9.728, 22.686], [5.203, 1.261, 16.861], [6.468, 7.12, 18.122], [0.627, 4.368, 19.001], [7.035, 5.188, 18.58], [5.673, 2.798, 21.632], [2.123, 8.058, 23.827], [4.957, 7.857, 15.642], [1.69, 9.596, 15.243], [0.505, 1.175, 21.417], [9.13, 7.152, 22.02], [9.12, 9.722, 22.701], [9.289, 7.633, 19.995], [6.34, 1.82, 15.246], [2.007, 1.382, 16.908], [3.704, 10.365, 17.493], [5.475, 1.38, 19.002], [10.441, 8.846, 16.406], [3.177, 8.345, 16.508], [10.192, 2.974, 13.461], [7.464, 5.461, 13.181], [2.761, 6.616, 15.66], [6.96, 7.952, 16.038], [2.239, 5.492, 18.533], [5.097, 4.96, 17.398], [4.768, 2.325, 13.885], [6.522, 3.505, 12.914], [9.136, 2.288, 15.327], [8.064, 5.054, 16.677], [0.367, 2.618, 17.837], [7.941, 7.418, 13.576], [1.425, 8.109, 17.666], [9.828, 10.154, 14.795], [4.447, 5.578, 15.575], [10.562, 4.846, 16.95], [3.823, 1.264, 15.346], [7.006, 5.93, 11.274]]}, "run_times": ["melt and quench of 2 cells with the learned potential PET-MAD, 64 runs (168 atoms): 2,177 to 7,781 s each on 4 vCPUs (AMD EPYC, Intel Xeon).", "r²SCAN relaxation, 128 runs (168 atoms): 385 to 3,536 s each on 16 vCPUs (AMD EPYC, Intel Xeon).", "HSE06 single point, 4 runs (168 atoms): 550 to 2,776 s each on 16 vCPUs (AMD EPYC, Intel Xeon)."]}